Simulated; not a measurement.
{"film": "hydrogenated amorphous silicon carbide (SiC:H) with 42% H", "gas": "H₂S", "bond": "Si–H", "reaction": "Si–H + H₂S → Si–SH + H₂", "method": "Plane-wave PAW DFT in VASP 6.6.1, at Γ, in fixed periodic cells with one molecule and no spin. The learned potential PET-MAD, with D3(BJ), proposed paths from each bond's roomiest sides, chose the bonds that DFT repeats, and chose the optimiser's steps. r²SCAN+rVV10 converged every minimum and saddle on its own forces at 400 eV, and relaxed down both sides of each saddle. Vibrations, and the energies that an outcome or a doubt quotes, are also at those settings. The other energies are single points at those structures, at 600 eV and with harder PAW datasets for most non-metals, in r²SCAN+rVV10, r²SCAN, rev-vdW-DF2 and PBE0-D3(BJ), of which the last three may prefer other structures. The top and the products were also tried as a triplet and with opposed spins, in r²SCAN+rVV10.", "cells": "The film is modelled by 5 periodic cells, with no surface, which were chosen from 12 for a low energy and a wide gap. Each was built from chosen groups, with no dangling bond, by Wooten, Winer and Weaire's bond switching on our own rough springs, at a chosen 1.95 g/cm³, so its chemistry is assumed, and a deposited film has more defects. The learned potential PET-MAD-S 1.6 then relaxed each, with or without a brief anneal, and kept whichever of 70 or more local disturbances lowered it, and r²SCAN+rVV10 relaxed it to zero stress. This record uses 3 of them, with their atoms relaxed again in VASP.", "atoms_in_a_cell": {"Si": 40, "C": 44, "H": 60}, "check_against_measurements": "These reactions missed our check against the literature, which is thin, and covers only H₂O and H₂ at Si–O, Ge–O, Si–Si and Si–N. With zero-point energies, r²SCAN+rVV10's lowest energies of reaction were 0.5 to 1.6 eV under four measured enthalpies, in silica, a sodium silicate and amorphous silicon, with one sign right. That mean error of 1.1 eV, or 530% of their size, misses both our first mark of 35% and the looser 0.3 eV that replaced it. Looking afterwards, we found each measured value between our lowest and typical ones, so these quickly made cells' most strained bonds are probably weaker than those that such measurements see. Only two of three measured orders were right, as H₂ came out harder to free from silicon than from its nitride. Two barriers met their mark of 25% on average, which says little: H₂'s release from silicon was 36% too high, and SiO₂'s typical barrier for H₂O matched a value that a model only extrapolates from the growth of cracks.", "known_errors": "In 14 such reactions of small molecules, all four functionals put the top too low against CCSD(T), by 0.16 to 0.23 eV on average (12 to 18%). So their agreement doesn't bound the error, and a rate may be 10³ to 10⁴ times too high at 25 °C, though tunnelling would raise the true one. Their energies of reaction were 0.03 to 0.05 eV off (4 to 8%). At 26 bonds in films, none of them a sulphide or selenide, our second DFT code agreed in r²SCAN+rVV10 to about 0.01 eV (1 to 2%). So did a 2×2×2 mesh, but for In₂O₃ and silicon's Si–Si, where it was 0.05 to 0.08 eV higher (3 to 13%). The search can miss the molecule's lowest pose near a bond, which leaves a barrier too low. The rest is by the learned potential. In a cell twice as wide, tops moved by 0.05 eV on average (3%) and products by 0.08 eV (13%), mostly down. The choice of random bonds leaves a typical value unsure by about 0.2 eV (11% of a top, and 27% of an energy of reaction), and a lowest value depends on these cells' few most strained bonds. In eight cases of silicon's compounds with no metal, a search with twice the effort moved no lowest or median top or energy of reaction by over 0.07 eV (7% of their mean size).", "definitions": "The molecule H–Y splits across one of the film's bonds M–X, to give M–Y and X–H. Here M is Si, X is H, and Y is the molecule's S. Energies over the free gas include the strain of making room in a cell of fixed volume, which a surface would spare, and which can outweigh the bonds' own energies in a dense film or for a large molecule. The molecule reacts alone, inside the film. A second molecule, a surface, a charge or a radical can lower the barrier greatly. Other reactions, as where H goes to an atom that isn't bonded to M, weren't searched, and may be easier or end lower. These products too may lie lower once they have moved further apart. The top is the path's highest saddle, and the barrier counts from the lowest minimum found before it, which is usually the intact molecule near the bond or bound to M. Its way through the film to that minimum isn't included, and may be the slower step. The potential also proposed other forms of the molecule and of the products near the path's two ends, and the ways between those and the path weren't followed. The energy of reaction is that of the products' lowest form found, with the molecule that leaves taken to the gas. Where the film relaxed lower once the gas was taken away, energies count from that. Rates are for one bond, by harmonic transition-state theory, with no tunnelling or back reaction. Only the molecule, M, X and X's own H vibrate, none more softly than 60 cm⁻¹. A prefactor goes with the barrier as given, and so holds the zero-point term. The rate at 1 bar is the rate once there times the chance that a molecule is there, in equilibrium with an ideal gas, and free energies have each gas at 1 bar. The film needn't last at these temperatures.", "search": "The cells have 54 such bonds. The potential searched 24 at random, and 24 more whose tops or products were their cell's lowest in a quicker look at the rest. At the random ones it found a saddle at 22, products that didn't last at 1 and other bonds reacting too or instead at 1. Those counts aren't DFT's. At each bond with a barrier the potential then tried eight more poses of the intact molecule, and any in which the film had moved far or settled was passed over. DFT relaxed the lowest if it looked likely to add at least 0.08 eV and a tenth to the barrier, beyond any lasting change of the film at the path's start. ", "summary_eV": {"the lowest top over the free gas": {"r²SCAN+rVV10": 1.46, "r²SCAN": 1.82, "rev-vdW-DF2": 1.41, "PBE0-D3(BJ)": 1.41}, "the barrier at the bond with the lowest top": {"r²SCAN+rVV10": 1.48, "r²SCAN": 1.5, "rev-vdW-DF2": 1.38, "PBE0-D3(BJ)": 1.54}, "the lowest energy of reaction": {"r²SCAN+rVV10": -0.75, "r²SCAN": -0.48, "rev-vdW-DF2": -0.75, "PBE0-D3(BJ)": -0.79}, "a typical top over the free gas": {"r²SCAN+rVV10": 2.5, "r²SCAN": 2.88, "rev-vdW-DF2": 2.36, "PBE0-D3(BJ)": 2.35, "note": "It's over 3 bonds."}, "a typical barrier": {"r²SCAN+rVV10": 2.44, "r²SCAN": 2.46, "rev-vdW-DF2": 2.25, "PBE0-D3(BJ)": 2.44, "note": "It's over 3 bonds."}, "a typical energy of reaction": {"r²SCAN+rVV10": 0.38, "r²SCAN": 0.65, "rev-vdW-DF2": 0.32, "PBE0-D3(BJ)": 0.23, "note": "It's over 3 bonds."}}, "methods_agree_on": {"the sign of the lowest energy of reaction": true, "the sign of a typical energy of reaction": true, "the order of the bonds' tops": true, "the order of their energies of reaction": true}, "bonds": [{"cell": 1, "atoms_M_and_X": [6, 102], "chosen_for": "being typical", "outcome": "The path has one saddle. The barrier counts from another minimum of the molecule's, which lies 0.06 eV under the path's start. That minimum was found close by in another search, which may not be among these runs.", "over_the_free_gas_and_the_bare_film_eV": {"before the top": {"r²SCAN+rVV10": 0.03, "r²SCAN": 0.42, "rev-vdW-DF2": 0.06, "PBE0-D3(BJ)": -0.16}, "top": {"r²SCAN+rVV10": 2.49, "r²SCAN": 2.91, "rev-vdW-DF2": 2.3, "PBE0-D3(BJ)": 2.44}, "products": {"r²SCAN+rVV10": 0.36, "r²SCAN": 0.64, "rev-vdW-DF2": 0.32, "PBE0-D3(BJ)": 0.25}}, "barrier_eV": {"r²SCAN+rVV10": 2.47, "r²SCAN": 2.48, "rev-vdW-DF2": 2.24, "PBE0-D3(BJ)": 2.59}, "r²SCAN+rVV10": {"zero-point_energies_to_add_eV": {"before the top": 0.09, "top": 0.0, "products": -0.1}, "top's_imaginary_wavenumber_with_the_rest_of_the_film_held_per_cm": 66, "bare_film": {"M's_neighbours_Å": "H 1.48, C 1.95, Si 2.33, Si 2.40", "X's_neighbours_Å": "Si 1.48", "distances_Å": {"M–X": 1.48}, "Bader_charges": {"M": 1.09, "X": -0.66}, "gap_at_Γ_eV": {"r²SCAN+rVV10": 3.16, "PBE0-D3(BJ)": 4.57}}, "before the top": {"distances_Å": {"M–X": 1.48, "M–Y": 4.19, "Y–H": 1.35, "X–H": 4.25}, "Bader_charges": {"M": 1.12, "X": -0.65, "Y": 0.01, "H": -0.02}, "Y's_neighbours_Å": "H 1.35, H 1.35", "gap_at_Γ_eV": {"r²SCAN+rVV10": 3.18, "PBE0-D3(BJ)": 4.58}}, "top": {"distances_Å": {"M–X": 2.83, "M–Y": 3.29, "Y–H": 2.47, "X–H": 0.75}, "Bader_charges": {"M": 0.55, "X": -0.05, "Y": -0.41, "H": 0.02}, "gap_at_Γ_eV": {"r²SCAN+rVV10": 1.24, "PBE0-D3(BJ)": 2.63}}, "products": {"distances_Å": {"M–Y": 2.17}, "Bader_charges": {"M": 0.97, "Y": -0.67}, "Y's_neighbours_Å": "H 1.35, Si 2.17", "gap_at_Γ_eV": {"r²SCAN+rVV10": 2.93, "PBE0-D3(BJ)": 4.36}}, "atoms_about_M_at_the_top_Å": "Si(M) 0.00 0.00 0.00; C -0.65 -1.42 -1.13; Si 1.85 0.79 -1.28; Si -1.57 1.82 0.18; H -0.37 1.70 1.88; H 1.44 -2.09 0.52; H(H) 2.01 -0.60 1.73; H -0.92 -1.47 2.21; H(X) 2.52 -0.51 1.20; C -2.06 1.22 -1.54; Si -2.37 -0.68 -1.44; S(Y) 0.22 0.11 3.28; C 1.07 -3.12 0.56; C 3.36 1.36 -0.32; H -1.10 0.19 3.52; Si 2.98 2.40 1.25; H 2.16 1.14 3.22; H 3.81 -2.22 0.42; C 3.10 1.58 2.89; H 3.63 -1.79 2.36; Si 4.73 0.09 -0.12; C 4.50 -1.76 -0.29; H 1.31 -2.40 4.11; H -0.39 -1.65 5.16; Si 4.56 0.43 2.97; C 4.30 -1.42 3.13; H 2.18 -0.87 4.98", "rates": {"25 °C": {"log10_prefactor_per_s": 14.1, "log10_rate_once_there_per_s": -27.6, "log10_rate_at_1_bar_per_s": -37.4, "its_range_over_the_methods": [-44.4, -34.1], "free_energy_of_reaction_eV": 0.44}, "400 °C": {"log10_prefactor_per_s": 13.7, "log10_rate_once_there_per_s": -4.7, "log10_rate_at_1_bar_per_s": -13.5, "its_range_over_the_methods": [-16.6, -12.1], "free_energy_of_reaction_eV": 0.57}, "900 °C": {"log10_prefactor_per_s": 13.7, "log10_rate_once_there_per_s": 3.2, "log10_rate_at_1_bar_per_s": -5.1, "its_range_over_the_methods": [-6.8, -4.2], "free_energy_of_reaction_eV": 0.71}}}}, {"cell": 1, "atoms_M_and_X": [9, 91], "chosen_for": "being typical", "outcome": "The path has one saddle. The barrier counts from another minimum of the molecule's, which lies 0.02 eV under the path's start.", "over_the_free_gas_and_the_bare_film_eV": {"before the top": {"r²SCAN+rVV10": 0.11, "r²SCAN": 0.47, "rev-vdW-DF2": 0.16, "PBE0-D3(BJ)": -0.04}, "top": {"r²SCAN+rVV10": 2.6, "r²SCAN": 2.99, "rev-vdW-DF2": 2.47, "PBE0-D3(BJ)": 2.41}, "products": {"r²SCAN+rVV10": 0.55, "r²SCAN": 0.81, "rev-vdW-DF2": 0.48, "PBE0-D3(BJ)": 0.35}}, "barrier_eV": {"r²SCAN+rVV10": 2.49, "r²SCAN": 2.52, "rev-vdW-DF2": 2.31, "PBE0-D3(BJ)": 2.45}, "r²SCAN+rVV10": {"zero-point_energies_to_add_eV": {"before the top": 0.09, "top": 0.0, "products": -0.09}, "top's_imaginary_wavenumber_with_the_rest_of_the_film_held_per_cm": 459, "bare_film": {"M's_neighbours_Å": "H 1.51, C 1.83, C 1.85, C 1.87", "X's_neighbours_Å": "Si 1.51", "distances_Å": {"M–X": 1.51}, "Bader_charges": {"M": 2.76, "X": -0.67}, "gap_at_Γ_eV": {"r²SCAN+rVV10": 3.16, "PBE0-D3(BJ)": 4.57}}, "before the top": {"distances_Å": {"M–X": 1.51, "M–Y": 4.94, "Y–H": 1.34, "X–H": 4.84}, "Bader_charges": {"M": 2.76, "X": -0.67, "Y": 0.09, "H": -0.05}, "Y's_neighbours_Å": "H 1.34, H 1.34", "gap_at_Γ_eV": {"r²SCAN+rVV10": 3.13, "PBE0-D3(BJ)": 4.54}}, "top": {"distances_Å": {"M–X": 2.0, "M–Y": 3.06, "Y–H": 1.85, "X–H": 0.85}, "Bader_charges": {"M": 2.68, "X": -0.3, "Y": -0.43, "H": 0.15}, "gap_at_Γ_eV": {"r²SCAN+rVV10": 2.83, "PBE0-D3(BJ)": 4.29}}, "products": {"distances_Å": {"M–Y": 2.2}, "Bader_charges": {"M": 2.75, "Y": -0.66}, "Y's_neighbours_Å": "H 1.34, Si 2.20", "gap_at_Γ_eV": {"r²SCAN+rVV10": 3.12, "PBE0-D3(BJ)": 4.53}}, "atoms_about_M_at_the_top_Å": "Si(M) 0.00 0.00 0.00; C 1.04 0.62 1.33; C 0.56 -0.99 -1.43; C -1.42 1.10 -0.45; H(X) 0.43 -1.71 0.95; H(H) -0.41 -1.77 1.02; H -1.02 2.10 -0.69; H -2.09 1.22 0.40; Si -0.85 -2.17 -1.85; Si -0.02 0.47 2.95; S(Y) -2.26 -1.83 0.95; Si 1.93 -2.29 -0.85; Si 2.32 -0.51 2.10; H -1.43 0.02 2.89; H -0.96 -3.12 -0.72; C 2.83 -1.81 0.78; H -2.57 -1.12 2.04; H -3.17 -1.76 -1.29; H -0.89 -2.43 2.90; H 0.80 -3.52 1.45; C 1.16 -0.86 3.66; H -4.11 -0.42 0.27; Si 0.43 -2.57 3.53; C 1.39 -3.69 2.36; H 0.97 -4.51 0.02; H -2.82 -3.32 3.19; H -5.21 -1.66 0.84", "rates": {"25 °C": {"log10_prefactor_per_s": 14.0, "log10_rate_once_there_per_s": -28.1, "log10_rate_at_1_bar_per_s": -39.3, "its_range_over_the_methods": [-45.8, -36.0], "free_energy_of_reaction_eV": 0.65}, "400 °C": {"log10_prefactor_per_s": 13.3, "log10_rate_once_there_per_s": -5.3, "log10_rate_at_1_bar_per_s": -14.7, "its_range_over_the_methods": [-17.6, -13.2], "free_energy_of_reaction_eV": 0.81}, "900 °C": {"log10_prefactor_per_s": 13.2, "log10_rate_once_there_per_s": 2.5, "log10_rate_at_1_bar_per_s": -6.0, "its_range_over_the_methods": [-7.7, -5.2], "free_energy_of_reaction_eV": 0.97}}}}, {"cell": 1, "atoms_M_and_X": [16, 101], "chosen_for": "low products", "outcome": "The path has one saddle. The barrier counts from another minimum of the molecule's, which lies 1.20 eV under the path's start.", "over_the_free_gas_and_the_bare_film_eV": {"before the top": {"r²SCAN+rVV10": 0.16, "r²SCAN": 0.52, "rev-vdW-DF2": 0.2, "PBE0-D3(BJ)": 0.0}, "top": {"r²SCAN+rVV10": 1.98, "r²SCAN": 2.35, "rev-vdW-DF2": 1.9, "PBE0-D3(BJ)": 1.88}, "products": {"r²SCAN+rVV10": -0.75, "r²SCAN": -0.48, "rev-vdW-DF2": -0.75, "PBE0-D3(BJ)": -0.79}}, "barrier_eV": {"r²SCAN+rVV10": 1.82, "r²SCAN": 1.84, "rev-vdW-DF2": 1.7, "PBE0-D3(BJ)": 1.88}, "r²SCAN+rVV10": {"zero-point_energies_to_add_eV": {"before the top": 0.09, "top": -0.01, "products": -0.1}, "top's_imaginary_wavenumber_with_the_rest_of_the_film_held_per_cm": 646, "bare_film": {"M's_neighbours_Å": "H 1.49, C 1.83, C 1.87, C 1.91", "X's_neighbours_Å": "Si 1.49", "distances_Å": {"M–X": 1.49}, "Bader_charges": {"M": 2.74, "X": -0.67}, "gap_at_Γ_eV": {"r²SCAN+rVV10": 3.16, "PBE0-D3(BJ)": 4.57}}, "before the top": {"distances_Å": {"M–X": 1.49, "M–Y": 3.83, "Y–H": 1.34, "X–H": 3.69}, "Bader_charges": {"M": 2.75, "X": -0.67, "Y": 0.08, "H": -0.02}, "Y's_neighbours_Å": "H 1.34, H 1.34", "gap_at_Γ_eV": {"r²SCAN+rVV10": 3.13, "PBE0-D3(BJ)": 4.55}}, "top": {"distances_Å": {"M–X": 1.65, "M–Y": 2.63, "Y–H": 1.47, "X–H": 1.18}, "Bader_charges": {"M": 2.68, "X": -0.58, "Y": -0.28, "H": 0.2}, "gap_at_Γ_eV": {"r²SCAN+rVV10": 2.93, "PBE0-D3(BJ)": 4.34}}, "products": {"distances_Å": {"M–Y": 2.17}, "Bader_charges": {"M": 2.74, "Y": -0.68}, "Y's_neighbours_Å": "H 1.35, Si 2.17", "gap_at_Γ_eV": {"r²SCAN+rVV10": 3.15, "PBE0-D3(BJ)": 4.56}}, "atoms_about_M_at_the_top_Å": "Si(M) 0.00 0.00 0.00; H(X) -0.34 -1.09 1.19; C 0.57 -1.31 -1.14; C 1.30 0.63 1.21; C -0.33 1.58 -1.05; H(H) -1.47 -0.78 1.15; H 0.83 0.37 2.16; H 0.60 -2.25 -0.57; H -1.06 1.64 1.57; S(Y) -2.60 -0.20 0.39; Si -1.01 2.56 0.39; H -2.61 -1.31 -0.36; Si 1.43 2.12 -1.53; H -2.07 0.42 -2.39; H -1.08 -3.22 -0.30; H 1.71 -2.91 0.98; H 0.52 -3.18 2.93; H -4.60 -0.40 -1.10; H -4.10 -1.94 1.52; H -4.52 1.64 0.66", "rates": {"25 °C": {"log10_prefactor_per_s": 14.2, "log10_rate_once_there_per_s": -16.5, "log10_rate_at_1_bar_per_s": -28.5, "its_range_over_the_methods": [-34.9, -26.8], "free_energy_of_reaction_eV": -0.68}, "400 °C": {"log10_prefactor_per_s": 13.3, "log10_rate_once_there_per_s": -0.3, "log10_rate_at_1_bar_per_s": -9.9, "its_range_over_the_methods": [-12.7, -9.2], "free_energy_of_reaction_eV": -0.56}, "900 °C": {"log10_prefactor_per_s": 13.1, "log10_rate_once_there_per_s": 5.3, "log10_rate_at_1_bar_per_s": -3.4, "its_range_over_the_methods": [-5.0, -2.9], "free_energy_of_reaction_eV": -0.46}}}}, {"cell": 3, "atoms_M_and_X": [6, 97], "chosen_for": "being typical", "outcome": "The path has one saddle. The barrier counts from another minimum of the molecule's, which lies 0.33 eV under the path's start. That minimum was found close by in another search, which may not be among these runs.", "over_the_free_gas_and_the_bare_film_eV": {"before the top": {"r²SCAN+rVV10": 0.04, "r²SCAN": 0.39, "rev-vdW-DF2": 0.12, "PBE0-D3(BJ)": -0.08}, "top": {"r²SCAN+rVV10": 2.4, "r²SCAN": 2.76, "rev-vdW-DF2": 2.32, "PBE0-D3(BJ)": 2.2}, "products": {"r²SCAN+rVV10": 0.23, "r²SCAN": 0.49, "rev-vdW-DF2": 0.17, "PBE0-D3(BJ)": 0.08}}, "barrier_eV": {"r²SCAN+rVV10": 2.35, "r²SCAN": 2.37, "rev-vdW-DF2": 2.2, "PBE0-D3(BJ)": 2.28}, "r²SCAN+rVV10": {"zero-point_energies_to_add_eV": {"before the top": 0.09, "top": -0.02, "products": -0.1}, "top's_imaginary_wavenumber_with_the_rest_of_the_film_held_per_cm": 942, "bare_film": {"M's_neighbours_Å": "H 1.48, H 1.49, C 1.86, C 1.86", "X's_neighbours_Å": "Si 1.49", "distances_Å": {"M–X": 1.49}, "Bader_charges": {"M": 2.69, "X": -0.68}, "gap_at_Γ_eV": {"r²SCAN+rVV10": 2.92, "PBE0-D3(BJ)": 4.32}}, "before the top": {"distances_Å": {"M–X": 1.49, "M–Y": 5.6, "Y–H": 1.34, "X–H": 5.85}, "Bader_charges": {"M": 2.69, "X": -0.68, "Y": 0.11, "H": -0.05}, "Y's_neighbours_Å": "H 1.34, H 1.34", "gap_at_Γ_eV": {"r²SCAN+rVV10": 2.95, "PBE0-D3(BJ)": 4.34}}, "top": {"distances_Å": {"M–X": 1.74, "M–Y": 2.6, "Y–H": 1.67, "X–H": 0.99}, "Bader_charges": {"M": 2.66, "X": -0.46, "Y": -0.47, "H": 0.17}, "gap_at_Γ_eV": {"r²SCAN+rVV10": 2.83, "PBE0-D3(BJ)": 4.22}}, "products": {"distances_Å": {"M–Y": 2.14}, "Bader_charges": {"M": 2.7, "Y": -0.66}, "Y's_neighbours_Å": "H 1.35, Si 2.14", "gap_at_Γ_eV": {"r²SCAN+rVV10": 2.87, "PBE0-D3(BJ)": 4.27}}, "atoms_about_M_at_the_top_Å": "Si(M) 0.00 0.00 0.00; H -0.74 0.85 0.96; H(X) 1.56 -0.57 -0.52; C -0.78 -1.67 0.01; C -0.16 0.96 -1.58; H(H) 1.83 -0.32 0.40; S(Y) 1.67 0.16 1.99; Si -2.45 -1.22 -0.82; H 1.33 -1.11 2.29; Si 0.51 -2.85 -0.91; Si 1.46 1.24 -2.44; H -0.23 2.01 2.48; H 0.49 -1.58 -3.05; H 3.30 0.92 -0.77; C 1.11 -2.38 -2.64; H 1.74 0.09 -3.33; Si 2.13 -3.00 0.88; H 2.10 -1.91 -2.52; C 3.05 1.64 -1.57; H 2.98 2.01 1.40; H 3.84 -1.09 1.21; H 0.79 1.87 3.89; C 3.77 -2.17 1.34; H 3.46 -0.40 4.20", "rates": {"25 °C": {"log10_prefactor_per_s": 14.2, "log10_rate_once_there_per_s": -25.6, "log10_rate_at_1_bar_per_s": -35.6, "its_range_over_the_methods": [-41.8, -32.2], "free_energy_of_reaction_eV": 0.3}, "400 °C": {"log10_prefactor_per_s": 13.1, "log10_rate_once_there_per_s": -4.5, "log10_rate_at_1_bar_per_s": -13.2, "its_range_over_the_methods": [-15.9, -11.7], "free_energy_of_reaction_eV": 0.42}, "900 °C": {"log10_prefactor_per_s": 12.8, "log10_rate_once_there_per_s": 2.7, "log10_rate_at_1_bar_per_s": -5.4, "its_range_over_the_methods": [-6.9, -4.5], "free_energy_of_reaction_eV": 0.53}}}}, {"cell": 3, "atoms_M_and_X": [9, 100], "chosen_for": "a low top", "outcome": "The path has one saddle.", "over_the_free_gas_and_the_bare_film_eV": {"before the top": {"r²SCAN+rVV10": -0.05, "r²SCAN": 0.3, "rev-vdW-DF2": 0.01, "PBE0-D3(BJ)": -0.15}, "top": {"r²SCAN+rVV10": 1.48, "r²SCAN": 1.84, "rev-vdW-DF2": 1.42, "PBE0-D3(BJ)": 1.47}, "products": {"r²SCAN+rVV10": -0.48, "r²SCAN": -0.23, "rev-vdW-DF2": -0.48, "PBE0-D3(BJ)": -0.49}}, "barrier_eV": {"r²SCAN+rVV10": 1.53, "r²SCAN": 1.54, "rev-vdW-DF2": 1.41, "PBE0-D3(BJ)": 1.62}, "r²SCAN+rVV10": {"zero-point_energies_to_add_eV": {"before the top": 0.07, "top": -0.02, "products": -0.1}, "top's_imaginary_wavenumber_with_the_rest_of_the_film_held_per_cm": 605, "bare_film": {"M's_neighbours_Å": "H 1.50, C 1.87, C 1.91, C 1.91", "X's_neighbours_Å": "Si 1.50", "distances_Å": {"M–X": 1.5}, "Bader_charges": {"M": 2.7, "X": -0.67}, "gap_at_Γ_eV": {"r²SCAN+rVV10": 2.92, "PBE0-D3(BJ)": 4.32}}, "before the top": {"distances_Å": {"M–X": 1.49, "M–Y": 3.4, "Y–H": 1.34, "X–H": 2.18}, "Bader_charges": {"M": 2.71, "X": -0.68, "Y": 0.04, "H": -0.02}, "Y's_neighbours_Å": "H 1.34, H 1.34", "gap_at_Γ_eV": {"r²SCAN+rVV10": 2.94, "PBE0-D3(BJ)": 4.34}}, "top": {"distances_Å": {"M–X": 1.85, "M–Y": 2.7, "Y–H": 1.96, "X–H": 0.85}, "Bader_charges": {"M": 2.64, "X": -0.23, "Y": -0.5, "H": 0.09}, "gap_at_Γ_eV": {"r²SCAN+rVV10": 2.82, "PBE0-D3(BJ)": 4.22}}, "products": {"distances_Å": {"M–Y": 2.16}, "Bader_charges": {"M": 2.69, "Y": -0.66}, "Y's_neighbours_Å": "H 1.35, Si 2.16", "gap_at_Γ_eV": {"r²SCAN+rVV10": 2.94, "PBE0-D3(BJ)": 4.34}}, "atoms_about_M_at_the_top_Å": "Si(M) 0.00 0.00 0.00; H(X) 1.32 -1.19 0.51; H(H) 1.77 -0.53 0.21; C -0.14 1.52 1.06; C -0.51 0.33 -1.79; C -0.98 -1.51 0.73; H -0.57 1.42 -1.83; H -1.20 1.81 1.11; H 0.41 2.34 0.60; H 0.31 0.05 -2.47; H 0.21 1.39 2.09; S(Y) 2.37 1.11 -0.67; Si -0.85 -2.86 -0.60; H 0.60 -3.02 -0.75; H 2.72 0.27 -1.67; Si -0.31 -2.30 2.36; H 2.18 -3.12 -0.40; H 3.60 -1.10 0.83; H 2.36 -0.80 2.96; H 1.47 -3.61 1.22; C 1.37 -3.22 2.24; Si 2.87 -2.19 2.76; C 4.17 -1.88 1.39; H 4.77 1.01 0.45; H 3.24 2.52 -3.09", "rates": {"25 °C": {"log10_prefactor_per_s": 13.9, "log10_rate_once_there_per_s": -12.0, "log10_rate_at_1_bar_per_s": -19.5, "its_range_over_the_methods": [-25.5, -18.5], "free_energy_of_reaction_eV": -0.41}, "400 °C": {"log10_prefactor_per_s": 13.2, "log10_rate_once_there_per_s": 1.8, "log10_rate_at_1_bar_per_s": -5.5, "its_range_over_the_methods": [-8.1, -5.0], "free_energy_of_reaction_eV": -0.29}, "900 °C": {"log10_prefactor_per_s": 13.1, "log10_rate_once_there_per_s": 6.5, "log10_rate_at_1_bar_per_s": -0.4, "its_range_over_the_methods": [-1.9, -0.2], "free_energy_of_reaction_eV": -0.17}}}}, {"cell": 3, "atoms_M_and_X": [37, 87], "chosen_for": "a low top", "outcome": "The path has one saddle.", "over_the_free_gas_and_the_bare_film_eV": {"before the top": {"r²SCAN+rVV10": -0.02, "r²SCAN": 0.32, "rev-vdW-DF2": 0.03, "PBE0-D3(BJ)": -0.13}, "top": {"r²SCAN+rVV10": 1.46, "r²SCAN": 1.82, "rev-vdW-DF2": 1.41, "PBE0-D3(BJ)": 1.41}, "products": {"r²SCAN+rVV10": -0.39, "r²SCAN": -0.14, "rev-vdW-DF2": -0.4, "PBE0-D3(BJ)": -0.46}}, "barrier_eV": {"r²SCAN+rVV10": 1.48, "r²SCAN": 1.5, "rev-vdW-DF2": 1.38, "PBE0-D3(BJ)": 1.54}, "r²SCAN+rVV10": {"zero-point_energies_to_add_eV": {"before the top": 0.07, "top": -0.01, "products": -0.09}, "top's_imaginary_wavenumber_with_the_rest_of_the_film_held_per_cm": 622, "bare_film": {"M's_neighbours_Å": "H 1.49, C 1.86, C 1.90, C 1.92", "X's_neighbours_Å": "Si 1.49", "distances_Å": {"M–X": 1.49}, "Bader_charges": {"M": 2.72, "X": -0.67}, "gap_at_Γ_eV": {"r²SCAN+rVV10": 2.92, "PBE0-D3(BJ)": 4.32}}, "before the top": {"distances_Å": {"M–X": 1.49, "M–Y": 3.72, "Y–H": 1.34, "X–H": 2.09}, "Bader_charges": {"M": 2.72, "X": -0.67, "Y": 0.06, "H": -0.02}, "Y's_neighbours_Å": "H 1.34, H 1.35", "gap_at_Γ_eV": {"r²SCAN+rVV10": 2.94, "PBE0-D3(BJ)": 4.34}}, "top": {"distances_Å": {"M–X": 1.78, "M–Y": 2.77, "Y–H": 1.89, "X–H": 0.87}, "Bader_charges": {"M": 2.68, "X": -0.3, "Y": -0.45, "H": 0.13}, "gap_at_Γ_eV": {"r²SCAN+rVV10": 2.88, "PBE0-D3(BJ)": 4.28}}, "products": {"distances_Å": {"M–Y": 2.15}, "Bader_charges": {"M": 2.73, "Y": -0.69}, "Y's_neighbours_Å": "H 1.34, Si 2.15", "gap_at_Γ_eV": {"r²SCAN+rVV10": 2.95, "PBE0-D3(BJ)": 4.35}}, "atoms_about_M_at_the_top_Å": "Si(M) 0.00 0.00 0.00; H(X) -0.82 -1.57 -0.19; H(H) -1.11 -1.36 0.61; C 0.25 -0.17 -1.84; C 1.59 -0.53 0.83; C -0.78 1.72 0.12; H -1.78 1.45 0.46; H -0.70 -0.12 -2.38; H 0.75 -1.10 -2.14; S(Y) -1.63 -0.46 2.20; Si 2.59 1.06 0.74; Si 1.24 1.38 -2.27; H -2.73 -0.27 1.45; Si 0.76 -3.87 0.86; H -0.96 -3.81 -1.04; H -2.86 -2.85 0.68; H -0.13 -0.05 4.18; C -0.75 -4.37 -0.13; H -1.44 -2.25 4.44; H -3.60 -2.02 3.51", "rates": {"25 °C": {"log10_prefactor_per_s": 13.5, "log10_rate_once_there_per_s": -11.5, "log10_rate_at_1_bar_per_s": -19.7, "its_range_over_the_methods": [-25.8, -18.7], "free_energy_of_reaction_eV": -0.31}, "400 °C": {"log10_prefactor_per_s": 12.9, "log10_rate_once_there_per_s": 1.8, "log10_rate_at_1_bar_per_s": -5.8, "its_range_over_the_methods": [-8.5, -5.4], "free_energy_of_reaction_eV": -0.18}, "900 °C": {"log10_prefactor_per_s": 12.7, "log10_rate_once_there_per_s": 6.3, "log10_rate_at_1_bar_per_s": -0.8, "its_range_over_the_methods": [-2.4, -0.6], "free_energy_of_reaction_eV": -0.05}}}}], "run_times": ["r²SCAN+rVV10 relaxation of the film alone, in VASP, 3 runs (144 atoms): 176 to 213 s each on 16 vCPUs (AMD EPYC, Intel Xeon).", "a search for the reaction's paths with the learned potential PET-MAD and D3(BJ), 3 runs (147 atoms): 4,008 to 5,695 s each on 8 vCPUs (AMD EPYC, Intel Xeon).", "r²SCAN+rVV10 search for the saddle and its two sides, in VASP, with the learned potential PET-MAD choosing the steps, 6 runs (147 atoms): 1,162 to 2,366 s each on 16 vCPUs (AMD EPYC).", "r²SCAN+rVV10 relaxation of the products, in VASP, with the learned potential PET-MAD choosing the steps, 12 runs (145 atoms): 185 to 546 s each on 16 vCPUs (AMD EPYC, Intel Xeon).", "r²SCAN+rVV10 relaxation of the film once the gas is taken out, in VASP, with the learned potential PET-MAD choosing the steps, 6 runs (144 atoms): 183 to 468 s each on 16 vCPUs (AMD EPYC, Intel Xeon).", "a search for the molecule's other poses with the learned potential PET-MAD and D3(BJ), 6 runs (147 atoms): 60 to 115 s each on 4 vCPUs (AMD EPYC, Intel Xeon).", "single points in r²SCAN+rVV10, then rev-vdW-DF2, then r²SCAN, then PBE0-D3(BJ), in VASP, 22 runs (2 to 147 atoms): 162 to 1,258 s each on 16 vCPUs (AMD EPYC, Intel Xeon).", "r²SCAN+rVV10 vibrations of the reacting atoms, by finite differences, in VASP, 24 runs (144 to 147 atoms): 424 to 1,898 s each on 16 vCPUs (AMD EPYC, Intel Xeon).", "r²SCAN+rVV10 single points with no spin, opposed spins and as a triplet, in VASP, 12 runs (145 to 147 atoms): 368 to 821 s each on 16 vCPUs (AMD EPYC, Intel Xeon).", "r²SCAN+rVV10 relaxation of the intact molecule, in VASP, with the learned potential PET-MAD choosing the steps (147 atoms): 80 s on 16 vCPUs (AMD EPYC).", "r²SCAN+rVV10 relaxation and vibrations of the free gas, in VASP, 2 runs (2 to 3 atoms): 198 to 383 s each on 16 vCPUs (AMD EPYC)."]}